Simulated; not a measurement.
{"formula": "ScMgAu4", "space_group": "C2/m", "property": "optical response and colour of a metal", "method": {"name": "r²SCAN", "program": "dft", "known_error": "In our tests on 21 metals, its reflectance near 633 nm missed the measured one by 4 percentage points in the median, but by 19 to 28 in copper, TiN and AuAl₂, and in an earlier test by 38 in VN."}, "notes": ["The spectrum is that of independent particles, without local fields or spin–orbit coupling. The free electrons' damping isn't calculated, but taken as 0.1 eV. The transitions between bands are smeared by 0.1 eV, and their lifetimes, which would smooth peaks and dips, are left out.", "A reflectance is a flat surface's at normal incidence, and the colour is that of its mirror reflection in daylight. They and ε are means over polarisations. The film is free-standing and has that mean ε, and the sunlight is AM1.5G. The sphere is far smaller than the wavelength, and a value for a range is a mean over photon energy.", "r²SCAN puts the filled d bands of Au too high, so any transitions from them begin too low, in a true metal by some tenths of an eV.", "The lowest plasmon is taken as the first energy at which ε₁ rises through zero with an ε₂ under 2, or under 5 if that zero is sharp. The strongest peak of energy loss can lie far higher. Over 8 eV ε₁ often grazes zero, so the plasmon can be many eV wide, and another zero could have counted. Its energy hasn't been tested against measurement."], "structure": {"cell": {"a": 9.413, "b": 3.551, "c": 6.937, "beta": 111.18}, "sites": [["Sc", "2a", 0, 0, 0], ["Mg", "2c", 0, 0, 0.5], ["Au", "4i", 0.3367, 0, 0.1709], ["Au", "4i", 0.3389, 0, 0.6673]], "relaxed_in": "r²SCAN", "starting_structure": "a calculated one from the Alexandria database"}, "values": {"unscreened_plasma_energy_of_free_electrons_eV": 5.61, "least_unscreened_plasma_energy_over_polarisations_eV": 5.34, "polarisation_of_plasmon_and_onset": "none, as they are those of the mean ε", "lowest_plasmon_eV": 10.45, "interband_onset_eV": null, "reflectance_percent": {"450 nm": 43, "550 nm": 49, "633 nm": 55, "650 nm": 56}, "permittivity_at_633_nm": {"ε1": -4.2, "ε2": 16}, "interband_ε2": {"0.5 eV": 35, "0.75 eV": 26, "1 eV": 16, "1.25 eV": 15, "1.5 eV": 15, "2 eV": 15, "3 eV": 10, "5 eV": 8.6}, "plasmonic_quality_−ε1/ε2_at_633_nm": 0.27, "colour_CIELAB": {"L*": 76, "a*": 3, "b*": 7, "C*": 8}, "sunlight_absorbed_by_an_opaque_piece_percent": 42, "daylight_through_a_10_nm_film_percent": 33, "width_of_hyperbolic_range_eV": 0.0, "absorption_of_a_small_sphere_in_water_um2_per_um3": {"400 to 700 nm": 20, "700 to 1350 nm": 7.2}, "mean_interband_ε2_from_800_to_2500_nm": 20}, "ground_state": {"method": "r²SCAN", "program": "dft", "energy_above_hull_meV_per_atom": 13, "magnetic_order": "none"}, "notes_on_the_results": {"notes": ["The free electrons' plasma energy is 5.61 eV (5.9 at 22° from c, 5.6 at 43° from a and 5.3 along b). The mean ε₁ first rises through zero at 1.53 eV, but with an ε₂ of 16 that is too damped to count as a plasmon. The lowest zero that is sharp, or has little loss, is the plasmon at 10.45 eV.", "Up to 8 eV, the mean ε₂ of the transitions between bands has a local peak of 21 at 1.7 eV. It is already over 1 at 0.3 eV, the lowest energy that is looked at, so no onset is given. A clear window, in which it stays under 1 just above the plasmon, is looked for only where the plasmon lies under 5 eV.", "At 633 nm, depending on the polarisation, the reflectance runs from 51 to 59%, a contrast of 8 points.", "The absorption of a small sphere of it in water has no strong, clear peak between 0.5 and 5 eV, but rises to 61 μm² per μm³ by 5 eV. The sphere's plasmon needs ε₁ near −3.5 and a small ε₂.", "From 3.46 eV to 4.34 eV, ε₁ is negative for one polarisation and positive for another, and that is the widest of several such stretches. But to count as hyperbolic it has to be larger in size than ε₂ in both, and no such range is 0.05 eV wide. Within that stretch it comes nearest at 3.88 eV, where ε is −1.7 + 12i at 34° from c and 1.7 + 12i along b."]}, "run_times": {"this_property": ["r²SCAN single point with independent-particle optics (6 atoms, 576 k-points, 288-point k-mesh for the optics, 88 bands, k·p interpolation between the k-points): 93 s on 4 vCPUs (AMD EPYC)."]}}